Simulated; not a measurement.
{"formula": "La2Co2In2C", "space_group": "C2/m", "property": "altermagnetism and spin splitting", "method": {"name": "r²SCAN", "program": "dft", "known_error": "Its classing of a given order agreed with a second analysis for all 137 antiferromagnets in our tests, so it is as sure as the calculated order and structure."}, "notes": ["The remaining notes are on the crystal's structure and ground state.", "r²SCAN puts the magnetic metals Cr, Fe and Co too low in energy beside many of their compounds, so one that has been made can seem unstable, most of all where that element is among its competing phases."], "caution": "The crystal's structure or ground state is in some doubt; see the notes after the results.", "values": {"is_altermagnet": false, "largest_spin_moment_within_a_sphere_μB": 0.58}, "structure": {"cell": {"a": 11, "b": 4.379, "c": 7.418, "beta": 124.93}, "sites": [["La", "4i", 0.4375, 0, 0.1696], ["Co", "4i", 0.1801, 0, 0.2286], ["In", "4i", 0.1789, 0, 0.5894], ["C", "2a", 0, 0, 0]], "relaxed_in": "r²SCAN", "starting_structure": "a calculated one from the Alexandria database"}, "ground_state": {"method": "r²SCAN", "program": "dft", "energy_above_hull_meV_per_atom": 112, "magnetic_order": "antiferromagnetic"}, "notes_on_the_results": {"notes": ["In the calculated order, spins are opposed in all of the Co–Co pairs at 3.44 Å and in all at 4.03 Å. The real crystal's pattern can be another.", "It isn't an altermagnet, since a translation takes one spin's atoms to the other's, which makes the two spins' bands the same at every k-point. None of the orders that were searched is one.", "The remaining notes are on the crystal's structure and ground state.", "DFT often gives a metal weak moments that the real one lacks, so this one's may not be real."]}}